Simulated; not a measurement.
{"formula": "Bi3O2(PO4)2", "space_group": "P-1", "property": "relaxed structure and formation energy", "method": {"name": "r²SCAN", "program": "dft", "known_error": "On oxides and halides in our tests, it missed measured formation enthalpies by 0.07 eV per atom and volumes by 1% on average. Its competing phases and elements may have used any of our builds. Put on one zero, their energies agreed within 0.13 meV per atom in nine of ten, but about one magnetic run in fifty ended in another state."}, "notes": ["A learned potential took the relaxation's first steps, and DFT finished it. No distortion of lower symmetry was looked for, except any that an order of spins or orbitals brings, so the crystal may be unstable against one.", "The values with spin–orbit coupling rest on a further run, with no atom moved and the spins started along c. All the others leave it out. In our tests on four compounds of Pb, formation energies lay 0.12 eV per atom below measured enthalpies on average without the coupling, and 0.03 below with it.", "The hull is built from a list of measured and predicted phases of these elements, in the same method. Most of those were relaxed by a learned potential and then loosely by DFT, which in a few left the potential's cell as it was.", "Without spin–orbit coupling, which lowers free atoms of Tl, Pb, Bi and Po, the cohesive energy is too high.", "The states at the Fermi level are averaged over about 0.1 eV.", "A label such as Bi1 counts that element's sites, in the structure's order.", "The formation energy is relative to rhombohedral Bi, black P (measured enthalpies usually start from red P or else from white P, which lies higher) and O₂ molecules.", "Without a U, r²SCAN can turn an insulating oxide or halide with moments into a metal.", "r²SCAN can give a metal moments that are too large, or that the real one lacks, and can choose the wrong order."], "caution": "Some of these results are doubtful; see the notes after them.", "structure": {"cell": {"a": 6.762, "b": 7.561, "c": 9.344, "alpha": 106.56, "beta": 92.47, "gamma": 113.22}, "sites": [["Bi", "2i", 0.0649, 0.2165, 0.4297], ["Bi", "2i", 0.161, 0.8642, 0.9887], ["Bi", "2i", 0.3213, 0.3063, 0.8219], ["P", "2i", 0.157, 0.6042, 0.245], ["P", "2i", 0.4548, 0.7376, 0.7319], ["O", "2i", 0.0258, 0.3866, 0.8547], ["O", "2i", 0.0721, 0.0458, 0.8777], ["O", "2i", 0.1454, 0.3864, 0.1836], ["O", "2i", 0.1316, 0.6513, 0.4113], ["O", "2i", 0.1528, 0.104, 0.6085], ["O", "2i", 0.2707, 0.81, 0.7298], ["O", "2i", 0.3649, 0.5025, 0.6597], ["O", "2i", 0.3766, 0.7552, 0.223], ["O", "2i", 0.3635, 0.1572, 0.3475], ["O", "2i", 0.4592, 0.2047, 0.0966]], "relaxed_in": "r²SCAN", "before_relaxation": {"source": "a calculated one from the Materials Project", "space_group": "P-1", "cell": {"a": 6.94, "b": 7.773, "c": 9.325, "alpha": 106.73, "beta": 92.47, "gamma": 112.69}, "sites": [["Bi", "2i", 0.0601, 0.203, 0.4175], ["Bi", "2i", 0.1626, 0.8672, 0.9902], ["Bi", "2i", 0.3165, 0.302, 0.8213], ["P", "2i", 0.1537, 0.6088, 0.2475], ["P", "2i", 0.4554, 0.7342, 0.7395], ["O", "2i", 0.0193, 0.3747, 0.8544], ["O", "2i", 0.0623, 0.0323, 0.8679], ["O", "2i", 0.1284, 0.3889, 0.1934], ["O", "2i", 0.136, 0.6696, 0.4166], ["O", "2i", 0.1594, 0.102, 0.6032], ["O", "2i", 0.2774, 0.8097, 0.7378], ["O", "2i", 0.3608, 0.5041, 0.671], ["O", "2i", 0.3706, 0.7409, 0.2176], ["O", "2i", 0.3732, 0.1714, 0.3482], ["O", "2i", 0.4514, 0.2006, 0.0871]]}}, "values": {"formation_energy_eV_per_atom": -1.807, "energy_above_hull_meV_per_atom": 84, "cohesive_energy_eV_per_atom": 4.61, "band_gap_eV": 0.0, "states_at_fermi_level_per_eV_per_atom": 0.25, "unenhanced_sommerfeld_coefficient_mJ_per_K2_per_mol_of_atoms": 0.6, "density_g_per_cm3": 6.81, "volume_Å3_per_atom": 13.81, "magnetic_order": "ferromagnetic", "kind_of_order_is_decided_in_this_method": false, "net_moment_μB_per_formula_unit": 0.98, "formation_energy_with_spin_orbit_eV_per_atom": -1.707, "band_gap_with_spin_orbit_eV": 0.0, "states_at_fermi_level_with_spin_orbit_per_eV_per_atom": 0.26, "dimensions_of_bonding": 3, "is_polar": false, "nearest_neighbours_Å": {"P–O": 1.53, "Bi–O": 2.08}, "neighbours": {"Bi1": "8 O at 2.19 to 2.91 Å [1 more O at 3.19 Å]", "Bi2": "7 O at 2.18 to 2.92 Å [1 more O at 3.05 Å]", "Bi3": "5 O at 2.08 to 2.36 Å", "P1 and P2": "4 O at 1.53 to 1.56 Å", "O1, O3 and O10": "1 P at 1.55 to 1.56 Å and 2 Bi (1 at 2.31 to 2.44 and 1 at 2.68 to 2.92 Å)", "O2": "4 Bi (1 at 2.18, 2 at 2.24 and 1 at 2.85 Å)", "O4, O8 and O9": "1 P at 1.53 to 1.54 Å and 1 Bi at 2.30 to 2.35 Å (P–O–Bi 126 to 139°)", "O5": "3 Bi (1 at 2.08, 1 at 2.19 and 1 at 2.23 Å)", "O6 and O7": "1 P at 1.55 Å and 2 Bi at 2.36 to 2.63 Å"}, "shortest_distances_of_other_pairs_Å": {"Bi–Bi": 3.51}, "lowest_mixture_of_other_formulas": [{"formula": "BiPO4", "space_group": "P2_1/c", "share_of_atoms": 0.8, "formation_energy_eV_per_atom": -2.089, "structure_is_from": "the Materials Project"}, {"formula": "BiO2", "space_group": "C2/c", "share_of_atoms": 0.2, "formation_energy_eV_per_atom": -1.1, "structure_is_from": "the Materials Project"}], "energy_above_that_mixture_meV_per_atom": 84}, "notes_on_the_results": {"notes": ["Through its 8 O, Bi1 shares a face with 1 Bi, edges with 3 Bi, and corners with 1 Bi and 5 P. Through its 7 O, Bi2 shares a face with 1 Bi, edges with 3 Bi and 1 P, and corners with 2 Bi and 3 P. Through its 5 O, Bi3 shares edges with 3 Bi, and corners with 1 Bi (Bi–O–Bi 123°) and 3 P. Through its 4 O, P1 shares corners with 6 Bi. Through its 4 O, P2 shares an edge with 1 Bi, and corners with 5 Bi.", "Another structure of this formula, one from the Materials Project in space group P-1 too but with its atoms arranged differently, lies 29 meV per atom below the crystal. That structure has a formation energy of −1.836 eV per atom and 13.1 Å³ per atom, and is listed with 30 atoms in its primitive cell. On its own mesh of k-points, that structure's gap is 0.3 eV in r²SCAN (a full calculation may find another magnetic order, and a gap that differs by about 1 eV).", "The magnetic order is undecided, since the lowest states are too close to rank with confidence.", "Its Fermi level lies about 0.3 eV below a gap of about 4.0 eV, with 2 holes between them for every 30 atoms.", "By the formula's charges, its Bi has a partly filled s shell, so in the real crystal those ions may split into two valences, and have no moments. In our tests the lowest forms of BaBiO₃, SrBiO₃ and BiO₂ had two Bi sites and no moments."]}, "run_times": {"relaxation_and_ground_state": ["The learned potential PET-MAD, first guess at the structure, which DFT may not use (30 atoms): 24 s on 4 vCPUs (AMD EPYC).", "r²SCAN single point, 16 runs: from 8 s (30 atoms, 24 k-points, spin-polarised) to 94 s (30 atoms, 252 k-points, spin-polarised) on 16 vCPUs, summing to 11 min.", "r²SCAN relaxation, 2 runs (30 atoms, 100 k-points): 84 s (8 steps) and 1.9 min (spin-polarised, 7 steps) on 16 vCPUs (Intel Xeon).", "r²SCAN single point with band energies, 3 runs (30 atoms, 252 k-points, spin-polarised): from 56 s (bands at 38 k-points) to 4.2 min (bands at 30 k-points) on 16 vCPUs, summing to 7.5 min.", "r²SCAN single point with density of states (30 atoms, 60 k-points, 480-point k-mesh for the density of states, spin-polarised): 97 s on 16 vCPUs (Intel Xeon).", "r²SCAN+SOC single point with density of states (30 atoms, 60 k-points, 480-point k-mesh for the density of states): 5.8 min on 16 vCPUs (Intel Xeon).", "Together these used 7.8 vCPU-hours."]}}